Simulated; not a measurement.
{"formula": "Bi4SeS5", "space_group": "C2/m", "property": "point defect", "of": {"defect": "S vacancy", "site": ["S", "4i", 0.3327, 0, 0.6524]}, "method": {"name": "HSE06 supercell at one k-point, with the atoms held where r²SCAN+rVV10 left them after a search in PBEsol, and corrected for its size", "program": "VASP 6.6.1, with our DFT code for the band gap and the permittivities, and pydefect 0.10.1 for the correction", "known_error": "Seven anion vacancies' levels were 0.5 eV from measured ones on average."}, "notes": ["A shallow level's depth isn't the hybrid's own, since the model takes its mass and permittivity from the study in r²SCAN.", "The remaining notes are on the crystal's structure and ground state.", "The ground state's two gaps alone don't show whether spin–orbit coupling has inverted the bands.", "Without spin–orbit coupling, the gap in r²SCAN+rVV10 of a compound of Pb, Bi or Po can be far wider than the real one, as it is in PbTe and Bi₂Te₃.", "With spin–orbit coupling a gap in r²SCAN+rVV10 is usually too narrow, unless the bands are inverted, so it needn't be nearer the real one than the gap without."], "caution": "Some of these results are doubtful; see the notes after them.", "values": {"host_band_gap_eV": 0.99, "stable_charges": [2, 1, 0], "further_charges_may_be_stable": true, "transition_levels": [{"charges": "+2/+1", "above_valence_band_eV": 0.99, "below_conduction_band_eV": 0.0, "kind": "shallow donor"}, {"charges": "+1/0", "above_valence_band_eV": 0.99, "below_conduction_band_eV": 0.0, "kind": "shallow donor"}]}, "structure": {"cell": {"a": 17.618, "b": 4.066, "c": 8.15, "beta": 105.84}, "sites": [["Bi", "4i", 0.1827, 0, 0.1146], ["Bi", "4i", 0.4844, 0, 0.7229], ["Se", "2a", 0, 0, 0], ["S", "2c", 0, 0, 0.5], ["S", "4i", 0.3377, 0, 0.1353], ["S", "4i", 0.3327, 0, 0.6524]], "relaxed_in": "r²SCAN+rVV10", "starting_structure": "a calculated one from the Alexandria database"}, "ground_state": {"method": "r²SCAN+rVV10", "program": "our DFT code", "energy_above_hull_meV_per_atom": 102, "magnetic_order": "none"}, "notes_on_the_results": {"notes": ["Charges from +2 to 0 were calculated, in a supercell of 50 atoms whose images lie 10.7 Å apart. There, at one mean-value k-point, away from Γ, VASP relaxed nine defect structures with PBEsol, and then, with r²SCAN+rVV10, the best at each charge that the defect held. A relaxation stops, often at its first step in the second functional, once it is predicted to gain under 4 meV more in the first or 8 meV in the second, and that gain is counted. One that runs out of steps may have up to 50 meV left. The size correction (after Kumagai and Oba) uses a static permittivity of 62 to over 200 by axis. Of three sites it is on the one that is lowest at a charge of +2, by 0.42 and 0.98 eV in PBEsol. Its other charges were started only there, and on another site its levels may differ.", "VASP then ran HSE06 on three of the defect's structures and on the perfect cell, with the atoms held. Those are the states that were stable in r²SCAN or might become so, and the hybrid hasn't tested any other charge. The valence-band top is the perfect cell's highest level, moved by r²SCAN's step from its k-point to the true top, and the gap of 1.0 eV is HSE06's by our DFT code. These values leave out spin–orbit coupling, which narrows the ground state's gap by 0.48 eV.", "As the Fermi level rises through the gap, the defect's charge goes from +2 to +1, then 0. (+2/+1) is shallow: no deeper state of its electron was found, and a hydrogen-like model with a calculated band mass of 0.23 free-electron masses binds it by under 0.01 eV. (+1/0) is shallow: no deeper state of its electron was found, and a hydrogen-like model with a calculated band mass of 0.23 free-electron masses binds it by under 0.01 eV. No negative state was found to be stable in the gap.", "Counting from the valence-band top, the study from r²SCAN+rVV10's energies, in the same gap, has (+2/+1) shallow, under 0.01 eV from the conduction-band bottom by a hydrogen-like model; (+1/0) shallow, under 0.01 eV from the conduction-band bottom by a hydrogen-like model.", "At a charge of +2, its 3 nearest Bi (at first 2.57 to 2.85 Å away) move by 0.1 to 0.6 Å outwards.", "At a charge of +1, HSE06 leaves a force of 0.7 eV/Å, net of any in the perfect cell, on an atom of a localised state that misses being stable by 0.36 eV, so that state might gain up to some tenths of an eV by relaxing.", "No run was made at a negative charge, since the search stops where PBEsol shows no level of the defect's own for more electrons, so such a state isn't ruled out."]}, "run_times": {"this_property": ["Our DFT code, r²SCAN single point, 2 runs (10 atoms): 6 s (36 k-points) and 20 s (160 k-points) on 4 vCPUs (Intel Xeon).", "Our DFT code, r²SCAN single point with band energies, 3 runs (10 atoms, 96 k-points): from 10 s (bands at 15 k-points) to 59 s (bands at 157 k-points) on 4 vCPUs (Intel Xeon), summing to 97 s.", "Our DFT code, HSE06 single point with band energies (10 atoms, 80 k-points, bands at 7 k-points): 4.8 min on 16 vCPUs (AMD EPYC).", "Our DFT code, r²SCAN single point with band energies (10 atoms, 80 k-points, bands at 4 k-points): 12 s on 4 vCPUs (AMD EPYC).", "Our DFT code, r²SCAN DFPT Γ-point phonons, permittivity and Born charges with their ground state (10 atoms, 96 k-points, 1,024-point k-mesh for the density and further k-points of its own for the field's response): 15 s on one H100 GPU.", "Our DFT code, r²SCAN DFPT Γ-point phonons with their ground state (10 atoms, 405 k-points): 34 min on 16 vCPUs (Intel Xeon 6975P-C).", "pydefect, finite-size charge corrections, 9 runs: 2 to 4 s each on 4 vCPUs (AMD EPYC), summing to 24 s.", "Its runs, timed or not, include those on the perfect crystal, and the semilocal search for the defect's structures."]}}